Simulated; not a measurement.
{"formula": "La3Pd2In9", "space_group": "Immm", "property": "orbital make-up of the electronic states", "method": {"name": "r²SCAN, with Löwdin's projections of the states", "program": "our DFT code", "known_error": "In our tests on 61 crystals, our DFT code and VASP agreed within 0.05 eV on a centre and 1 point on a share nine times in ten, but another choice of orbitals often changes a share by 10 to 60% of itself, and typically moves a centre by 0.1 eV, or by 0.3 for an early metal's d and 0.7 for a metal's p."}, "notes": ["Our DFT code projects the states on free atoms' orbitals, made orthogonal by Löwdin's method, and our own script averages over energy, so counts and shares are approximate.", "A shell's centre is the mean energy of the middle 80% of its filled states, over all its element's atoms, and its marks are the means around their 10% and 90% points. Its count includes its share of the bonds, so a formally empty shell has one too.", "Energies are from the Fermi level, and states are counted down to −12 eV, or −17 for La 5d, In 5s and In 5p. A shell may have gaps between its marks, so its centre is a mean and needn't be a level. Weight in a distant band can pull a mark far out, and the centre too.", "Densities of states are of both spins, and are converged to about 5%, except beside narrow peaks and in dips. Those at the Fermi level are averaged over about 0.1 eV, so beside a steep edge they take in its tail.", "The rest of the states lies in shells that aren't named, such as most elements' outer s, or in no orbital, as between the atoms. Most metals' empty p shells aren't projected on, so their neighbours' counts and shares take in part of that weight.", "The d shell of La is wide enough to take in part of the neighbours' states, so its weight in the filled states and at the Fermi level can be too high.", "The f shell of La is empty in the free atom, so its count is mixed in from other states, and its weight in the filled states and at the Fermi level depends much on the projection.", "These states are calculated without spin–orbit coupling, which would split In 5p."], "values": {"filled_shells": {"La 5d": {"electrons_per_atom": 2.1, "centre_eV": -2.11, "lower_mark_eV": -6.3, "upper_mark_eV": -0.3}, "La 4f": {"electrons_per_atom": 0.1, "centre_eV": -1.57, "lower_mark_eV": -4.2, "upper_mark_eV": -0.2}, "Pd 4d": {"electrons_per_atom": 9.3, "centre_eV": -3.06, "lower_mark_eV": -4.2, "upper_mark_eV": -1.9}, "In 5s": {"electrons_per_atom": 1.0, "centre_eV": -6.04, "lower_mark_eV": -8.4, "upper_mark_eV": -2.2}, "In 5p": {"electrons_per_atom": 2.1, "centre_eV": -2.91, "lower_mark_eV": -6.9, "upper_mark_eV": -0.8}}, "states_at_the_fermi_level_per_eV_per_atom": 0.36, "mean_states_per_eV_per_atom_in_ranges_from_the_fermi_level": {"−1.5 to 0 eV": 0.51, "−0.3 to 0 eV": 0.34, "0 to 0.3 eV": 0.39, "0 to 1.5 eV": 0.58}, "shares_at_the_fermi_level_percent": {"La 5d": 42, "In 5p": 31, "In 5s": 10, "Pd 4d": 7, "La 4f": 4, "the rest": 6}, "states_at_the_fermi_level_per_eV_per_atom_of_its_element": {"La 5d": 0.71, "La 4f": 0.07, "Pd 4d": 0.17, "In 5s": 0.055, "In 5p": 0.17}}, "structure": {"cell": {"a": 4.703, "b": 10.914, "c": 13.554}, "sites": [["La", "2a", 0, 0, 0], ["La", "4i", 0, 0, 0.3175], ["Pd", "4h", 0, 0.2077, 0.5], ["In", "2d", 0.5, 0, 0.5], ["In", "8l", 0, 0.2806, 0.128], ["In", "8l", 0, 0.3691, 0.3414]], "relaxed_in": "r²SCAN", "starting_structure": "a calculated one from the Alexandria database"}, "ground_state": {"method": "r²SCAN", "program": "our DFT code", "energy_above_hull_meV_per_atom": 31, "magnetic_order": "none"}, "notes_on_the_results": {"notes": ["Within 1.5 eV of the Fermi level the density of states, per eV and atom and averaged over about 0.1 eV, is highest (1.58) at the upper end of that range. Within 1.5 eV of the Fermi level it is lowest (0.33) at −0.15 eV."]}, "run_times": {"this_property": ["Our DFT code, r²SCAN single point with density of states (14 atoms, 8×8×8 k-mesh, 15×15×15 k-mesh for the density of states): 2.3 min on 16 vCPUs (AMD EPYC)."]}}